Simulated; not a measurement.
{"formula": "Cs2GaH3P4O14", "space_group": "P2_1/c", "property": "lattice thermal conductivity", "of": {"temperature_K": 300}, "method": {"name": "harmonic phonons by finite displacements in r²SCAN", "program": "Our DFT code for the forces and phonopy 4.13 for the interpolation, with our own scripts for the force constants and sums", "known_error": "In our tests of r²SCAN, 11 of 136 crystals with a measured structure had an imaginary mode, and in 7 crystals whose lowest mode was at 20i to 73i cm⁻¹, VASP's lay within 9 cm⁻¹ of it."}, "notes": ["Wavevectors q are in the reciprocal axes of the conventional cell.", "The remaining notes are on the crystal's structure and ground state.", "The gap in r²SCAN is typically 20 to 30% too narrow, by our tests."], "caution": "Some of these results are doubtful; see the notes after them.", "values": {"conductivity_W_per_m_K": null}, "structure": {"cell": {"a": 5.089, "b": 7.975, "c": 17, "beta": 100.11}, "sites": [["Cs", "4e", 0.0208, 0.0938, 0.6357], ["Ga", "2a", 0, 0, 0], ["H", "2d", 0.5, 0, 0.5], ["H", "4e", 0.3443, 0.6866, 0.232], ["P", "4e", 0.3363, 0.5672, 0.6746], ["P", "4e", 0.4683, 0.224, 0.958], ["O", "4e", 0.1254, 0.0212, 0.1159], ["O", "4e", 0.2085, 0.7275, 0.7064], ["O", "4e", 0.2, 0.2055, 0.9841], ["O", "4e", 0.3033, 0.6409, 0.4864], ["O", "4e", 0.4381, 0.1395, 0.8714], ["O", "4e", 0.4738, 0.5899, 0.0545], ["O", "4e", 0.4725, 0.0373, 0.2424]], "relaxed_in": "r²SCAN", "starting_structure": "a calculated one from the Materials Project"}, "ground_state": {"method": "r²SCAN", "program": "our DFT code", "energy_above_hull_meV_per_atom": 0, "magnetic_order": "none"}, "notes_on_the_results": {"notes": ["No conductivity was calculated, since the Boltzmann equation needs every phonon to be real.", "There are imaginary modes at 8 of the 8 wavevectors that were calculated. The lowest calculated mode is 424i cm⁻¹ at q = (1/2, 0, 0). It has 57% of its kinetic energy on H, 25% on P and 19% on O. H moves furthest. So the crystal would distort at 0 K, unless zero-point motion prevents it. Heat can make such a structure stable, which harmonic phonons can't show."]}, "run_times": {"this_property": ["Our DFT code, r²SCAN single point, 337 runs: from 11 s (48 atoms, 32 k-points) to 1.9 min (96 atoms, 16 k-points) on 16 vCPUs, summing to 4.8 h.", "Our DFT code, r²SCAN DFPT permittivity and Born charges with their ground state (48 atoms, 16 k-points, further k-points of its own for the field's response): 46 s on 16 vCPUs (AMD EPYC).", "phonopy, phonon spectrum and thermal properties from given force constants (48 atoms): 17 s on 4 vCPUs (AMD EPYC).", "phonopy, phonon density of states from given force constants (48 atoms): 5 s on 4 vCPUs (AMD EPYC).", "Together these used 77 vCPU-hours."]}}